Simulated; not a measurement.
{"formula": "Zn3P2", "space_group": "P4_2/nmc", "property": "an insulator's quasiparticle gap, as photoemission measures it", "method": {"name": "G₀W₀, starting from the crystal as relaxed in r²SCAN", "program": "dft", "settings": {"start": "HSE06"}, "as_run": ["G₀W₀ from HSE06, by the DFT code, on the structure that r²SCAN relaxed in the DFT code, with the screening's full dependence on frequency and without spin–orbit coupling or phonons."], "by_quantity": ["band gap, least direct gap: G₀W₀ from HSE06"], "in_general": "One step of many-body perturbation theory corrects a starting functional's band edges for screened exchange and correlation. Excitons, phonons and spin–orbit coupling, which usually lower absorption edges, are left out. Started from r²SCAN it averaged 0.1 eV above 24 simple solids' measured gaps, and started from HSE06 0.3, scattering by 0.2. From r²SCAN, shallow filled d levels left gaps too narrow, by 1.4 eV in CuCl and 0.5 in ZnO, probably partly because our basis is incomplete. The DFT code calculates the quasiparticle levels. Our own scripts extrapolate them in plane waves and k-points, interpolate the corrections onto the crystal's denser bands, and for heavy atoms may estimate spin–orbit coupling from its effect in r²SCAN."}, "notes": ["G₀W₀ from HSE06, by the DFT code, on the structure that r²SCAN relaxed in the DFT code, with the screening's full dependence on frequency and without spin–orbit coupling or phonons."], "structure": {"origin_choice": 2, "cell": {"a": 8.03, "c": 11.336}, "sites": [["Zn", "8g", 0.25, 0.0335, 0.1354], ["Zn", "8g", 0.25, 0.5029, 0.3972], ["Zn", "8g", 0.25, 0.5336, 0.8568], ["P", "4c", 0.75, 0.25, 0.0029], ["P", "4d", 0.25, 0.25, 0.4957], ["P", "8f", 0.0038, 0.9962, 0.25]], "relaxed_in": "r²SCAN", "starting_structure": "a measured one from the Crystallography Open Database"}, "values": {"band_gap_by_G₀W₀_from_HSE06_in_eV": 1.42, "least_direct_gap_by_G₀W₀_from_HSE06_in_eV": 1.42, "excess_of_the_least_direct_gap_over_the_band_gap_by_G₀W₀_from_HSE06_in_eV": 0}, "notes_on_the_results": {"notes": ["Band gap by G₀W₀: 1.42 eV, direct, at Γ.", "In HSE06, G₀W₀'s two edge states lie 1.20 eV apart. With bare exact exchange in place of HSE06's exchange and correlation they would lie 6.5 eV apart, so screening takes back 5.1 eV. The quasiparticles' weights Z are 0.78 at the top and 0.80 at the bottom.", "Convergence: 8 k-points, with the screening and the empty bands cut off at 100 eV, give an unconverged 1.41 eV. Extrapolating the mesh, from 4 and 8 points, changes that by +0.06 eV. Extrapolating the basis, by runs with harder PAW files and cutoffs of up to 260 eV on a coarser mesh, from r²SCAN, and by a remainder that is fitted to higher cutoffs in small cells, changes it by −0.05 eV. The numerical error is about ±0.07 eV, mostly from the basis.", "Spin–orbit coupling changes r²SCAN's gap by under 0.02 eV."], "on_the_method": {"caveats": ["The numerical error is about ±0.07 eV, mostly from the basis."], "uncertainty_of_the_calculation": {"band gap": "0.07 eV"}}}, "run_times": {"this_calculation": ["G₀W₀@HSE06 quasiparticle energies with their ground state (40 atoms, 4 k-points, 1,844 bands, 100 eV screening cutoff): 57 min on 16 vCPUs (AMD EPYC).", "G₀W₀@HSE06 quasiparticle energies with their ground state (40 atoms, 8 k-points, 1,844 bands, 100 eV screening cutoff): 21 min on 60 vCPUs (AMD EPYC).", "G₀W₀@r²SCAN quasiparticle energies with their ground state (40 atoms, 1 k-point, 1,844 bands, 100 eV screening cutoff): 4.0 min on 4 vCPUs (AMD EPYC).", "G₀W₀@r²SCAN quasiparticle energies with their ground state, 2 runs (40 atoms, 1 k-point): 2.2 min (2,066 bands, 105 eV screening cutoff) and 12 min (3,798 bands, 165 eV screening cutoff) on 16 vCPUs (AMD EPYC).", "G₀W₀@r²SCAN quasiparticle energies with their ground state (40 atoms, 1 k-point, 7,239 bands, 260 eV screening cutoff): 29 min on 60 vCPUs (AMD EPYC).", "r²SCAN single point with band energies (40 atoms, 36 k-points, bands at 1 k-point): 37 s on 4 vCPUs (Intel Xeon 6975P-C).", "r²SCAN+SOC single point with band energies (40 atoms, 36 k-points, with a search for the band edges over many further k-points): 58 s on one H100 GPU.", "Together these used 69 vCPU-hours and 58 s of an H100."]}}